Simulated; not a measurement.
{"formula": "Ga4SiO8", "space_group": "C2/m", "property": "Seebeck coefficient against doping and temperature", "of": {"carriers": "holes"}, "method": {"name": "Boltzmann equation at a constant relaxation time, on r²SCAN's bands with spin–orbit coupling", "program": "The DFT code and BoltzTraP2 26.3.1", "known_error": "In our only tests with gaps over 1 eV in r²SCAN, on three oxides and TiCoSb, whose gaps reach 2.2 eV, it fell short of all 14 measured coefficients, typically by a third."}, "notes": ["BoltzTraP2 interpolated the bands from 172 k-points that symmetry leaves distinct, and misses further points near the edges by about 1 meV.", "Each mass is that of one parabolic band with as many holes and the same conductivity or Seebeck coefficient.", "The values without an axis are for grains of all orientations side by side. In so low a symmetry the axes are the conductivity's principal ones, which are found anew at each doping and temperature.", "While one sign of carrier conducts, the coefficient depends on how the relaxation time changes with energy, and not on its length. The second set of values has scattering in proportion to the density of states, which in doped crystals missed measurements by more, nearly always falling short, and sometimes had the wrong sign.", "Doping only moves the Fermi level in the static crystal's bands, which is crude at 10²¹ per cm³. Phonon drag and polarons are left out, and whether the crystal can be so doped or so heated isn't calculated.", "The remaining notes are on the crystal's structure and ground state.", "The gap in r²SCAN is typically 20 to 30% too narrow, by our tests."], "caution": "Some of these results are doubtful; see the notes after them.", "values": {"net_doping_per_cm3": [1e+18, 1e+19, 1e+20, 1e+21], "seebeck_coefficient_microvolt_per_K": {"300 K": [720, 522, 324, 128], "600 K": [773, 575, 376, 178], "900 K": [804, 606, 408, 209]}, "seebeck_coefficient_with_scattering_by_density_of_states_microvolt_per_K": {"300 K": [704, 506, 310, 129], "600 K": [791, 593, 395, 205], "900 K": [826, 628, 429, 231]}, "seebeck_coefficient_by_axis_microvolt_per_K": {"best conducting": {"300 K": [744, 545, 347, 154], "600 K": [801, 602, 404, 204], "900 K": [826, 628, 429, 228]}, "second": {"300 K": [692, 494, 295, 89], "600 K": [721, 523, 324, 114], "900 K": [744, 546, 347, 142]}, "third": {"300 K": [710, 512, 314, 120], "600 K": [744, 546, 347, 139], "900 K": [775, 577, 378, 179]}}, "conductivity_over_relaxation_time_1e18_per_ohm_m_s": {"300 K": [0.0049, 0.049, 0.49, 4.5], "600 K": [0.0043, 0.043, 0.42, 4.0], "900 K": [0.0039, 0.039, 0.39, 3.8]}, "conductivity_over_relaxation_time_by_axis_1e18_per_ohm_m_s": {"best conducting": {"300 K": [0.0076, 0.076, 0.77, 8.0], "600 K": [0.0082, 0.082, 0.82, 8.3], "900 K": [0.0084, 0.084, 0.84, 8.6]}, "second": {"300 K": [0.0062, 0.062, 0.61, 4.8], "600 K": [0.0039, 0.039, 0.38, 3.1], "900 K": [0.0027, 0.027, 0.27, 2.2]}, "third": {"300 K": [0.00097, 0.0097, 0.096, 0.86], "600 K": [0.00072, 0.0072, 0.072, 0.63], "900 K": [0.00057, 0.0057, 0.057, 0.5]}}, "fermi_level_below_the_valence_band_top_eV": {"300 K": [-0.16, -0.1, -0.04, 0.04], "600 K": [-0.37, -0.25, -0.13, 0.01], "900 K": [-0.58, -0.4, -0.22, -0.03]}, "conductivity_mass_in_electron_masses": {"300 K": [5.7, 5.7, 5.7, 6.2], "600 K": [6.6, 6.6, 6.7, 7.0], "900 K": [7.2, 7.2, 7.2, 7.5]}, "seebeck_mass_in_electron_masses": {"300 K": [5.8, 5.8, 5.7, 4.9], "600 K": [4.4, 4.4, 4.3, 3.9], "900 K": [3.7, 3.7, 3.7, 3.5]}, "highest_power_factor_over_relaxation_time_1e10_W_per_m_K2_s": {"300 K": 8.3, "600 K": 13, "900 K": 16}, "doping_at_that_power_factor_per_cm3": {"300 K": 6e+20, "600 K": 9e+20, "900 K": 1e+21}, "seebeck_coefficient_at_that_power_factor_microvolt_per_K": {"300 K": 176, "600 K": 184, "900 K": 209}, "gap_of_these_bands_eV": 3.41}, "structure": {"cell": {"a": 12.291, "b": 2.942, "c": 9.311, "beta": 126.2}, "sites": [["Ga", "4i", 0.2435, 0, 0.6434], ["Ga", "4i", 0.461, 0, 0.2774], ["Si", "2a", 0, 0, 0], ["O", "4i", 0.1156, 0, 0.7031], ["O", "4i", 0.1523, 0, 0.2066], ["O", "4i", 0.3544, 0, 0.5367], ["O", "4i", 0.4447, 0, 0.0681]], "relaxed_in": "r²SCAN", "starting_structure": "a calculated one from the Alexandria database"}, "ground_state": {"method": "r²SCAN", "program": "dft", "energy_above_hull_meV_per_atom": 65, "magnetic_order": "none"}, "notes_on_the_results": {"notes": ["The holes are so heavy that they may hop rather than move in bands, which the calculation assumes.", "The bands have a gap of 3.41 eV, against a gap of 3.41 eV without spin–orbit coupling.", "Within 0.3 eV of their top, the valence bands have maxima at the zone-boundary point k = (1, 0, −0.5) (one valley). Here k is in the reciprocal axes of the conventional cell. Valleys with a barrier of under 15 meV between them count as one.", "The highest power factor is sought among the dopings of 10¹⁷ to 10²¹ per cm³ that give the coefficient the carriers' own sign, and leave the Fermi level within 0.5 eV of the gap. At 900 K it is still rising at one of those limits."]}, "run_times": {"this_property": ["r²SCAN+SOC single point with band energies, 3 runs (13 atoms, 81 k-points): from 11 s (bands at 42 k-points) to 19 s (bands at 74 k-points) on 16 vCPUs (AMD EPYC), summing to 47 s.", "BoltzTraP2, band interpolation and Boltzmann transport (13 atoms, 7 bands, 172 irreducible k-points): 5 s on 4 vCPUs (AMD EPYC).", "BoltzTraP2, band interpolation and search for valleys (13 atoms, 7 bands, 172 irreducible k-points): 3 s on 4 vCPUs (AMD EPYC).", "Together these used 13 vCPU-minutes."]}}